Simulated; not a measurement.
{"formula": "MgMnPa2O8", "space_group": "C2", "property": "relaxed structure and formation energy", "method": {"name": "r²SCAN", "program": "dft", "known_error": "On compounds of Pa to Cm in our tests, with or without rVV10, it missed over 50 measured formation enthalpies by 0.07 to 0.08 eV per atom and 147 volumes by 2.2% on average. Its competing phases and elements may have used any of our builds. Put on one zero, their energies agreed within 0.13 meV per atom in nine of ten, but about one magnetic run in fifty ended in another state."}, "notes": ["A learned potential took the relaxation's first steps, and DFT finished it. No distortion of lower symmetry was looked for, except any that an order of spins or orbitals brings, so the crystal may be unstable against one.", "The values with spin–orbit coupling rest on a further run, with no atom moved and the spins started along c. All the others leave it out. With Pa to Cm we haven't tested the coupling's effect on the formation energy against measurement, and it can differ much between functionals and between programs.", "The hull is built from a list of measured and predicted phases of these elements, in the same method. Most of those were relaxed by a learned potential and then loosely by DFT, which in a few left the potential's cell as it was.", "In our tests the cohesive energies of 22 transition metals missed by 0.4 eV per atom on average, and a compound carries its elements' errors in proportion.", "In our tests the cohesive energies of Th to Cm missed by up to 1 eV per atom.", "A label such as Pa1 counts that element's sites, in the structure's order.", "Our list of phases has no other structure of this formula, so none was compared.", "Few compounds of Pa have been made, so a missing competing phase is likelier than usual.", "Protactinium has no stable isotope, so this crystal is radioactive.", "Its gap is called direct or indirect in the zone of the magnetic cell, which is twice as large as the crystal's primitive cell and folds its bands.", "r²SCAN can choose the wrong magnetic order, or give one to a crystal that really has none."], "caution": "Some of these results are doubtful; see the notes after them.", "structure": {"cell": {"a": 6.667, "b": 10.772, "c": 5.004, "beta": 128.93}, "sites": [["Mg", "2a", 0, 0, 0], ["Mn", "2b", 0, 0.833, 0.5], ["Pa", "2a", 0, 0.5452, 0], ["Pa", "2b", 0, 0.2757, 0.5], ["O", "4c", 0.1509, 0.7081, 0.4148], ["O", "4c", 0.1626, 0.1229, 0.8823], ["O", "4c", 0.2436, 0.9396, 0.494], ["O", "4c", 0.249, 0.8735, 0.9777]], "relaxed_in": "r²SCAN", "before_relaxation": {"source": "a calculated one from the Alexandria database", "space_group": "I-4", "cell": {"a": 5.236, "c": 10.907}, "sites": [["Mg", "2a", 0, 0, 0], ["Mn", "2c", 0, 0.5, 0.25], ["Pa", "2b", 0, 0, 0.5], ["Pa", "2d", 0, 0.5, 0.75], ["O", "8g", 0.183, 0.2428, 0.3301], ["O", "8g", 0.1858, 0.7097, 0.9143]]}}, "values": {"formation_energy_eV_per_atom": -3.22, "energy_above_hull_meV_per_atom": 48, "cohesive_energy_eV_per_atom": 6.59, "band_gap_eV": 2.06, "gap_is_direct": false, "least_direct_gap_eV": 2.17, "density_g_per_cm3": 7.95, "volume_Å3_per_atom": 11.65, "magnetic_order": "antiferromagnetic", "kind_of_order_is_decided_in_this_method": true, "net_moment_μB_per_formula_unit": 0.0, "formation_energy_with_spin_orbit_eV_per_atom": -3.237, "band_gap_with_spin_orbit_eV": 2.0, "dimensions_of_bonding": 3, "is_polar": true, "nearest_neighbours_Å": {"Mn–O": 1.88, "Mg–O": 2.02, "Pa–O": 2.11}, "neighbours": {"Mg": "6 O (2 at 2.02, 2 at 2.03 and 2 at 2.20 Å)", "Mn": "6 O (2 at 1.88, 2 at 1.92 and 2 at 2.00 Å)", "Pa1 and Pa2": "8 O at 2.11 to 2.45 Å", "O1": "1 Mn at 1.88 Å and 2 Pa at 2.21 and 2.40 Å", "O2": "1 Mg at 2.02 Å and 2 Pa at 2.11 and 2.22 Å", "O3 and O4": "1 Mn at 1.92 to 2.00 Å, 1 Mg at 2.03 to 2.20 Å and 2 Pa at 2.28 to 2.45 Å"}, "shortest_distances_of_other_pairs_Å": {"Mg–Mn": 3.08, "Mg–Pa": 3.37, "Mn–Pa": 3.39, "Pa–Pa": 3.61}, "lowest_mixture_of_other_formulas": [{"formula": "Pa2O5", "space_group": "R-3m", "share_of_atoms": 0.583, "formation_energy_eV_per_atom": -3.848, "structure_is_from": "our own calculations"}, {"formula": "MgMnO3", "space_group": "R-3", "share_of_atoms": 0.417, "formation_energy_eV_per_atom": -2.455, "structure_is_from": "the Materials Project"}], "energy_above_that_mixture_meV_per_atom": 48}, "notes_on_the_results": {"notes": ["The crystal's relaxation began in space group I-4 with 12 atoms in the primitive cell, and didn't keep that symmetry.", "Through its 6 O, Mg shares edges with 2 Mn and 4 Pa, and corners with 4 Pa. Through its 6 O, Mn shares edges with 2 Mg and 4 Pa, and corners with 4 Pa. Through its 8 O, each Pa shares edges with 2 Mg, 2 Mn and 4 Pa, and corners with 2 Mg and 2 Mn.", "The formation energy is relative to hcp Mg, antiferromagnetic δ-Mn (lower in r²SCAN than its usual form), tetragonal Pa and O₂ molecules.", "Without a U, the gap in r²SCAN of a compound with moments on an open d shell can be several times too narrow."]}, "run_times": {"relaxation_and_ground_state": ["The learned potential PET-OMat, first guess at the structure, which DFT may not use (12 atoms): 9 s on 4 vCPUs (AMD EPYC).", "r²SCAN single point, 10 runs (12 atoms): from 18 s (200 k-points, light settings) to 62 s (128 k-points, spin-polarised, light settings) on 4 vCPUs (Intel Xeon), summing to 5.7 min.", "r²SCAN single point, 14 runs (spin-polarised): from 8 s (24 atoms, 100 k-points, light settings) to 66 s (24 atoms, 144 k-points) on 16 vCPUs, summing to 8.6 min.", "r²SCAN relaxation, 7 runs (spin-polarised): from 20 s (12 atoms, 144 k-points, 2 steps) to 90 s (24 atoms, 80 k-points, 4 steps) on 16 vCPUs, summing to 5.8 min.", "r²SCAN single point with band energies, 4 runs (24 atoms, spin-polarised): from 16 s (24 k-points, bands at 15 k-points) to 1.7 min (144 k-points, bands at 146 k-points) on 16 vCPUs (Intel Xeon), summing to 4.2 min.", "r²SCAN+SOC single point with band energies (24 atoms, 24 k-points, bands at 15 k-points): 36 s on 16 vCPUs (Intel Xeon).", "Together these used 5.5 vCPU-hours."]}}